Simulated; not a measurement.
{"formula": "La4Ga2O9", "space_group": "P2_1/c", "property": "refractive index and optical absorption", "method": {"name": "r²SCAN by independent particles, moved to HSE06's gap, without excitons, local fields, phonons or spin–orbit coupling", "program": "dft", "known_error": "In our tests on 54 crystals with direct gaps over 1.2 eV, it missed the refractive index measured below the gap by 3% on average, while Abbe numbers were about a quarter too high, and absorption near the edge was often only half the measured."}, "notes": ["r²SCAN misplaces the f levels of La, so the transitions from or to them are unreliable.", "The remaining notes are on the crystal's structure and ground state.", "The gap in r²SCAN is typically 20 to 30% too narrow, by our tests."], "structure": {"cell": {"a": 7.985, "b": 11.212, "c": 11.615, "beta": 109.49}, "sites": [["La", "4e", 0.0222, 0.0982, 0.2867], ["La", "4e", 0.1665, 0.6233, 0.5734], ["La", "4e", 0.336, 0.1242, 0.915], ["La", "4e", 0.4745, 0.5847, 0.1915], ["Ga", "4e", 0.1537, 0.1894, 0.6185], ["Ga", "4e", 0.2787, 0.6922, 0.8704], ["O", "4e", 0.0707, 0.0094, 0.8992], ["O", "4e", 0.0659, 0.7479, 0.883], ["O", "4e", 0.1369, 0.2281, 0.4626], ["O", "4e", 0.2039, 0.037, 0.6776], ["O", "4e", 0.2675, 0.7194, 0.2333], ["O", "4e", 0.2769, 0.5365, 0.8237], ["O", "4e", 0.285, 0.2182, 0.2487], ["O", "4e", 0.4246, 0.0017, 0.105], ["O", "4e", 0.4234, 0.7329, 0.0222]], "relaxed_in": "r²SCAN", "starting_structure": "a measured one from the Crystallography Open Database"}, "values": {"refractive_index_at_long_wavelengths": 1.88, "electronic_permittivity": 3.55, "refractive_index_at_589_nm": 1.92, "refractive_index_at_589_nm_by_polarisation": {"at 35° from c": 1.91, "at 54° from a": 1.92, "along b": 1.92}, "birefringence_at_long_wavelengths": 0.014, "birefringence_at_589_nm": 0.015, "abbe_number": 41, "onset_of_direct_absorption_at_1_per_μm_eV": 5.5, "onset_above_band_gap_eV": 0.16, "onset_of_direct_absorption_at_10_per_μm_eV": 6.18, "direct_absorption_at_589_nm_per_μm": 0, "efficiency_of_an_ideal_solar_cell_0.5_μm_thick_by_direct_absorption_percent": 0.0}, "ground_state": {"method": "r²SCAN", "program": "dft", "energy_above_hull_meV_per_atom": 0, "magnetic_order": "none"}, "notes_on_the_results": {"notes": ["Every transition is moved up by 0.99 eV, which makes the least direct gap 5.33 eV, as in HSE06. That is also its band gap.", "The transition across r²SCAN's least direct gap, at Γ, is weak: its Kane energy 2|p|²/m is 0.10 eV, as a mean over polarisations. The first transition at that point whose mean Kane energy is 1 eV or more lies 0.23 eV higher.", "Some polarisation reaches 1 per μm at 5.42 eV, and at 5.55 eV all of them do, a spread of 0.13 eV. The first polarisation lies at 7° from a and the last along b, 90° apart.", "Up to 12 eV, the mean ε₂, smoothed, has peaks of 4.6 at 7.6 eV and 4.7 at 10.3 eV.", "The onsets share the error of HSE06's gap. In our tests on crystals other than halides to which it gave 4 to 6 eV, HSE06 missed 14 measured band gaps by 0.4 eV on average, nearly always too narrow, and 28 edges of absorption by as much, either way."]}, "run_times": {"this_property": ["HSE06 single point (60 atoms, 6 k-points): 38 s on 32 vCPUs (AMD EPYC).", "r²SCAN single point with independent-particle optics, 2 runs (60 atoms, 20 k-points): 62 s (1 k-point for the optics, 302 empty bands) and 30 min (390 empty bands) on 16 vCPUs (AMD EPYC).", "Together these used 8.7 vCPU-hours."]}}